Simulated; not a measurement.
{"formula": "Ca2ScMoO6", "space_group": "P2_1/c", "property": "surface energy and band edges", "of": {"face": "(1 0 -1)", "termination": "O, with O at 0.11 Å and O at 0.65 Å beneath it as cut"}, "method": {"name": "r²SCAN+U (U = 2.7 eV on Mo) on a slab, with HSE06 for the band edges that are marked so", "program": "dft", "known_error": "Magnets with a gap are untested, and on ten faces of other crystals ionisation energies were on average 0.8 eV too low in r²SCAN and 0.4 eV off in HSE06, and up to 1.7 and 1.1 too low. No slab in those tests had a U."}, "notes": ["The slab was started in the crystal's magnetic order, and no other was tried at the face.", "The moments are sizes, for each element's outermost atoms, however deep those lie. Each is within a sphere whose radius is about 0.4 of its atom's shortest bond, so a change in that bond at the face changes the value by that alone.", "The cut breaks 13.6 Ca–O (2.31 to 2.65 Å), 4.5 Mo–O (1.91 Å) and 4.5 Sc–O (2.07 Å) bonds per nm², for the two new faces together.", "The slab is bare and stoichiometric. A learned potential (PET-OMat) chose its cut and starting positions, from which r²SCAN+U relaxed it, with its middle held. A reconstruction may have been missed.", "The remaining notes are on the crystal's structure and ground state.", "The gap in r²SCAN+U may be too narrow, but a U on Mo or W can also open a gap in a crystal that is really a metal.", "r²SCAN+U can choose the wrong magnetic order, or give one to a crystal that really has none.", "A U can give moments to a compound with one d electron that really has none, as it does the metal SrVO₃, and VO₂, whose ions really pair."], "caution": "Some of these results are doubtful; see the notes after them.", "structure": {"cell": {"a": 5.444, "b": 5.632, "c": 9.607, "beta": 125.09}, "sites": [["Ca", "4e", 0.2431, 0.0535, 0.7518], ["Sc", "2a", 0, 0, 0], ["Mo", "2d", 0.5, 0, 0.5], ["O", "4e", 0.1685, 0.1877, 0.455], ["O", "4e", 0.2554, 0.7047, 0.4485], ["O", "4e", 0.3497, 0.0333, 0.2554]], "relaxed_in": "r²SCAN+U (U = 2.7 eV on Mo)", "starting_structure": "a calculated one from the Alexandria database", "slab": {"atoms": 60, "thickness_A": 16.3, "surface_cell": {"a": 5.63, "b": 7.86, "gamma": 90.0}}}, "values": {"surface_energy_J_per_m2": 1.3, "ionisation_energy_eV": 4.31, "electron_affinity_eV": 3.55, "ionisation_energy_hse06_eV": 4.42, "electron_affinity_hse06_eV": 3.26, "gap_at_face_eV": 0.76, "tensile_surface_stress_averaged_over_directions_N_per_m": 2.2, "outer_atoms_move_out_from_slab_middle_A": {"O": -0.28}, "moment_within_spheres_of_topmost_atoms_μB": {"Mo": 0.46}, "their_moment_within_spheres_in_the_crystal_μB": {"Mo": 0.53}}, "ground_state": {"method": "r²SCAN+U", "program": "dft", "energy_above_hull_meV_per_atom": 0, "magnetic_order": "ferromagnetic", "kind_of_order_is_decided_in_this_method": false}, "notes_on_the_results": {"notes": ["In HSE06 the crystal and the slab may have their open shells in different states, so its band edges are less sure.", "In the slab's middle, the orbitals that have a U started from the crystal's own filling. Near its faces they went on from a thinner slab's, which had started from that too. The free atoms were slightly shaken. Some or all of the outer Mo ions ended in another filling than the crystal's. The outer ions' other fillings weren't searched, and one may lie lower.", "The remaining notes are on the crystal's structure and ground state.", "The magnetic order is undecided, since the lowest states are too close to rank with confidence.", "The gap depends on the order: in r²SCAN+U and on the same k-points, another state, with opposed spins and no net moment, has a gap that is 0.37 eV wider."]}, "run_times": {"this_property": ["The learned potential PET-OMat, first guess at the structure, which DFT may not use (20 atoms): 10 s on 4 vCPUs (Intel Xeon).", "The learned potential PET-OMat, screening and relaxations of candidate slabs, 4 runs (at most 96 atoms): from 2.1 min (1 face) to 6.3 min (14 faces) on 16 vCPUs, summing to 13 min.", "r²SCAN+U relaxation in a fixed cell, 10 runs (spin-polarised): from 2.1 min (20 atoms, 140 k-points, 6 steps) to 8.2 min (60 atoms, 20 k-points, cell with vacuum, 9 steps) on 16 vCPUs (Intel Xeon), summing to 50 min.", "r²SCAN+U single point, 14 runs (spin-polarised): from 25 s (20 atoms, 150 k-points) to 6.6 min (60 atoms, 30 k-points, cell with vacuum) on 16 vCPUs (Intel Xeon), summing to 30 min.", "r²SCAN+U single point with band energies, 4 runs (spin-polarised): from 20 s (20 atoms, 72 k-points, bands at 1 k-point) to 7.0 min (60 atoms, 30 k-points, bands at 38 k-points, cell with vacuum) on 16 vCPUs, summing to 14 min.", "r²SCAN+U single point with band energies (20 atoms, 36 k-points, bands at 1 k-point, spin-polarised): 48 s on 4 vCPUs (Intel Xeon).", "HSE06 single point with band energies, 2 runs (20 atoms, 36 k-points, bands at 2 k-points, spin-polarised): 64 to 96 s each on 16 vCPUs.", "PBEsol+U single point, 2 runs (20 atoms, 12 k-points, spin-polarised): 11 s each on 4 vCPUs (AMD EPYC).", "PBEsol+U search for the lowest filling of the orbitals (20 atoms, 12 k-points, spin-polarised, light settings): 2.4 min on 4 vCPUs (AMD EPYC).", "HSE06 single point, 3 runs (40 atoms, 9 k-points, spin-polarised, cell with vacuum): 36 to 75 min each on 16 vCPUs (Intel Xeon), summing to 2.7 h.", "Together these used 72 vCPU-hours.", "These runs were for 4 cuts of its faces together."]}}